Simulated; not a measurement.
{"molecule": "Mo(OH)2", "what": "The cross section and rate for the ionisation of dihydroxomolybdenum by electrons, with its polarisability, in the gas", "formula": "H2MoO2", "ligands": {"OH": "hydroxo"}, "about": "Each species is calculated as one molecule in vacuum, in its lowest form found. Molecules are chosen to fill series, and some have never been made.", "series": ["The ions of M(OH)2, in the gas", "The ions of Mo(OH)X, in the gas", "The ions of MoX2, in the gas", "The ions of MoOₙ(OH)2, in the gas", "The ions of Mo(NtBu)ₙ(OH)2, in the gas", "The ions of MoCpₙ(OH)2, in the gas", "The ions of MoCp₂₋ₙ(OH)ₙ, in the gas", "The ions of MoF₂₋ₙ(OH)ₙ, in the gas", "The ions of MoCl₂₋ₙ(OH)ₙ, in the gas", "The ions of Mo(OH)ₙ, in the gas"], "method": {"structure": "The lowest form found of the neutral, a quintet, from starts that the learned potential OrbMol-v2 proposed. It was relaxed in ωB97X-D3(BJ), in PySCF.", "cross_section": "The binary-encounter-Bethe (BEB) model of Kim and Rudd (Phys. Rev. A 50, 3954), a formula with no fitted constant, on the binding and kinetic energies of Hartree–Fock orbitals from PySCF 2.15.1. Those are in def2-TZVP. The level with the largest share (99%) of the orbital that ωB97X-D3(BJ)'s ion lacks is moved to ωB97M-V's vertical ionisation energy, as is any that lies above that, and the others keep Hartree–Fock's energies, which are often too deep. The rates depend strongly on those levels, so they're rougher than the peak. It's the total over all the ions that a collision gives, but leaves out excitation followed by autoionisation. Orbitals of like energies are listed together. Atoms beyond Ne have that basis uncontracted, and SBKJC core potentials, after Huo and Kim (Chem. Phys. Lett. 319, 576). Ionisation from those cores is left out.", "on_G₀W₀'s_levels": "The same sum, on ωB97X-D3(BJ)'s orbitals in that basis, with their binding energies from PySCF's G₀W₀ (density-fitted, by analytic continuation), and with no level moved. Each estimates a band of the photoelectron spectrum, without spin–orbit coupling, though beyond about 20 eV a real band often breaks up into satellites. Levels that DFT puts deeper than 40 eV only keep DFT's energies, and are marked so. A level's make-up is Löwdin's, in the free atoms' orbitals. Each spin has levels of its own, which only roughly stand for the ion's multiplets.", "dipole_and_polarisability": "ωB97M-V without its VV10 term, in PySCF, with all electrons in x2c-TZVPPall and diffuse functions. The polarisability is the electronic part alone, from the dipole in small static fields."}, "checks_against_measurements": ["On 1 measured peak cross section of a transition metal's compound, BEB on Hartree–Fock's levels is off by 0.30 Å² (2.0%), but that is too few to judge. BEB on G₀W₀'s levels is off by 9.7%.", "The rates, and the cross sections away from the peak, aren't checked.", "On 23 measured first photoelectron bands of transition metals' compounds (mostly closed shells), G₀W₀ is off by a mean of 0.25 eV (2.6%) and at most 0.7 eV, which passes the limit of 5% that was set beforehand. Their deeper levels aren't checked.", "On 16 measured polarisabilities (of hydrides, halides, three metallocenes and OsO4), ωB97M-V is off by a mean of 0.31 Å³ (3.6%), which passes the limit of 6% that was set beforehand, as do its trends. It had no case like this one, so this counts as unchecked."], "vertical_ionisation_energy_eV": {"ωB97M-V": 7.82, "PBE0-D3(BJ)": 7.92, "r²SCAN-D4": 7.99, "B2GP-PLYP-D3(BJ)": 7.87, "CCSD(T)": 7.98}, "Hartree–Fock_orbitals_[binding_eV,kinetic_eV,electrons]": [[8.6, 30.1, 1, "moved to the ionisation energy"], [10.1, 65.0, 1], [10.9, 55.8, 1], [11.3, 55.0, 1], [13.1, 56.8, 4], [13.8, 58.1, 2], [14.0, 56.5, 1], [14.4, 56.4, 1], [17.2, 55.1, 1], [17.8, 52.6, 2], [18.2, 51.4, 1], [34.6, 74.2, 4], [46.3, 51.5, 1], [47.5, 51.2, 1], [48.5, 49.5, 1], [53.8, 49.6, 3], [79.5, 33.2, 1], [84.4, 32.5, 1], [558.6, 794.4, 4]], "BEB_cross_section_Å²": {"8 eV": 0.0212, "10 eV": 0.274, "12 eV": 0.648, "15 eV": 1.53, "20 eV": 3.29, "30 eV": 5.76, "50 eV": 7.83, "70 eV": 8.46, "100 eV": 8.47, "200 eV": 7.08, "500 eV": 4.35, "1000 eV": 2.69}, "its_peak": {"eV": 84, "Å²": 8.54}, "BEB_rate_coefficient_for_Maxwellian_electrons_m³_per_s": {"kT = 2 eV": {"value": 3.7e-16, "with_the_methods'_highest_and_lowest_ionisation_energies": [3.4e-16, 3.7e-16]}, "kT = 3 eV": {"value": 2.3e-15, "with_the_methods'_highest_and_lowest_ionisation_energies": [2.2e-15, 2.3e-15]}, "kT = 5 eV": {"value": 1.3e-14, "with_the_methods'_highest_and_lowest_ionisation_energies": [1.2e-14, 1.3e-14]}, "kT = 10 eV": {"value": 6e-14, "with_the_methods'_highest_and_lowest_ionisation_energies": [6e-14, 6e-14]}}, "on_G₀W₀'s_levels": {"G₀W₀_levels_[binding_eV,kinetic_eV,electrons,make-up]": [[8.0, 30.6, 1, "47% Mo 5s, 37% Mo 4d"], [8.1, 63.5, 1, "74% Mo 4d, 20% O 2p"], [9.1, 53.8, 2, "90% Mo 4d"], [11.5, 59.3, 2, "94% O 2p"], [11.8, 57.6, 2, "86% O 2p"], [12.2, 58.1, 2, "84% O 2p"], [12.7, 57.4, 2, "76% O 2p, 20% Mo 4d"], [16.1, 56.2, 2, "70% O 2p"], [16.7, 53.7, 2, "69% O 2p"], [29.9, 75.0, 4, "74% O 2s"], [43.4, 50.9, 2, "100% Mo 4p", "DFT's"], [44.4, 49.5, 1, "95% Mo 4p", "DFT's"], [46.5, 49.9, 3, "98% Mo 4p", "DFT's"], [71.1, 33.2, 1, "99% Mo 4s", "DFT's"], [73.4, 33.0, 1, "99% Mo 4s", "DFT's"], [522.5, 793.9, 4, "100% O 1s", "DFT's"]], "BEB_cross_section_Å²": {"8 eV": 0.00242, "10 eV": 0.482, "12 eV": 1.12, "15 eV": 2.54, "20 eV": 4.7, "30 eV": 7.44, "50 eV": 9.69, "70 eV": 10.3, "100 eV": 10.2, "200 eV": 8.35, "500 eV": 5.06, "1000 eV": 3.11}, "its_peak": {"eV": 78, "Å²": 10.3}, "BEB_rate_coefficient_for_Maxwellian_electrons_m³_per_s": {"kT = 2 eV": 6.1e-16, "kT = 3 eV": 3.7e-15, "kT = 5 eV": 1.9e-14, "kT = 10 eV": 8.1e-14}, "agreement": "Its first level, at 7.98 eV, is 2% above ωB97M-V's vertical ionisation energy without its spin–orbit shift. Its peak is 21% above that on Hartree–Fock's levels, and its rate at kT = 3 eV is 58% above theirs."}, "in_ωB97M-V": {"dipole_moment_D": 2.03, "mean_polarisability_Å³": 8.55}, "atoms_in_ωB97X-D3(BJ)_Å": "Mo 0.000 0.000 0.000; O -1.354 -1.346 -0.036; H -1.193 -2.292 -0.077; O 1.084 0.875 1.305; H 1.923 0.546 1.638", "run_times": ["ωB97X-D3(BJ) relaxations of a neutral species, with its vibrations, and its single points in four functionals and with spin–orbit coupling, and its ions at that structure, its Hartree–Fock orbitals and its dipole in small fields, in PySCF (5 atoms): 809 s on 4 vCPUs (AMD EPYC).", "ωB97X-D3(BJ) single points of a neutral and its cation, with the neutral's Hartree–Fock orbitals and G0W0 levels, in PySCF (5 atoms): 28 s on 4 vCPUs (Intel Xeon)."]}